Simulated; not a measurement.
{"formula": "LaPdPt3B", "space_group": "P6/mmm", "property": "electric field gradients and quadrupole couplings", "method": {"name": "r²SCAN", "program": "our DFT code", "known_error": "These runs use's own PAW data, which differ from the ground state's."}, "notes": ["The gradients are for atoms at rest. Vzz is the tensor's principal value of largest size. A coupling is the size of eQVzz/h, for the isotope's tabulated quadrupole moment Q (Stone, IAEA, INDC(NDS)-0833, 2021). A site's number counts its element's sites in the structure's order.", "Spin–orbit coupling is left out, which can move the gradients at and beside Pt. In our tests it moved some heavy elements' by next to nothing, and Bi's in Bi₂Se₃ by over half.", "We haven't compared a gradient at Pt with measurement, so the known error doesn't cover it."], "caution": "Some of these results are doubtful; see the notes after them.", "structure": {"cell": {"a": 5.494, "c": 7.666}, "sites": [["La", "1a", 0, 0, 0], ["La", "1b", 0, 0, 0.5], ["Pd", "2c", "1/3", "2/3", 0], ["Pt", "6i", 0.5, 0, 0.3004], ["B", "2d", "1/3", "2/3", 0.5]], "relaxed_in": "r²SCAN", "starting_structure": "a calculated one, made by putting other elements into a structure from the Materials Project or the Crystallography Open Database and relaxing it with the learned potential PET-OMat"}, "values": {"sites": {"La1": {"Vzz_1e21_V_per_m2": 14.1, "asymmetry": 0.0, "isotope": "139La", "quadrupole_coupling_size_MHz": 70.3, "highest_NQR_line_MHz": 15.1}, "La2": {"Vzz_1e21_V_per_m2": 15.6, "asymmetry": 0.0, "isotope": "139La", "quadrupole_coupling_size_MHz": 77.8, "highest_NQR_line_MHz": 16.7}, "Pd": {"Vzz_1e21_V_per_m2": -7.37, "asymmetry": 0.0, "isotope": "105Pd", "quadrupole_coupling_size_MHz": 118, "highest_NQR_line_MHz": 35.3}, "Pt": {"Vzz_1e21_V_per_m2": -21.3, "asymmetry": 0.6, "Vzz_axis": "at right angles to c"}, "B": {"Vzz_1e21_V_per_m2": -0.31, "asymmetry": 0.0, "isotope": "11B", "quadrupole_coupling_size_MHz": 0.308, "highest_NQR_line_MHz": 0.154}}}, "ground_state": {"method": "r²SCAN", "program": "our DFT code", "energy_above_hull_meV_per_atom": 0, "magnetic_order": "none"}, "notes_on_the_results": {"notes": ["By Löwdin's projections in our DFT code, Pt's d orbitals hold 8.89 electrons, and dxy + dx²−y² − (dxz + dyz)/2 − dz² is +0.14, with z along the axis of Vzz. These counts move charge from anions to cations, so they compare only between sites with like neighbours, and to about 0.03 electron. A positive imbalance makes Vzz more positive, but uneven p orbitals, which aren't counted, often outweigh it.", "The gradient at Pd and Pt is what is left of large parts that cancel. In our repeats of gradients over 0.3 × 10²¹ V/m² that passed our other checks, our DFT code's and VASP's sizes differed by over a quarter at 3 of 36 sites of Pd.", "At La1, La2, Pd and B, a coarser mesh of k-points may change the gradient by up to a quarter, or by 0.04 × 10²¹ V/m² where it is small."]}, "run_times": {"this_property": ["Our DFT code, r²SCAN single point with electric field gradients (12 atoms, 1,296 k-points): 78 s on 4 vCPUs (Intel Xeon).", "Our DFT code, r²SCAN single point with electric field gradients on a coarser k-mesh as a check (12 atoms, 567 k-points): 34 s on 4 vCPUs (Intel Xeon).", "Our DFT code, r²SCAN single point (12 atoms, 567 k-points): 28 s on 4 vCPUs (AMD EPYC).", "Together these used 9.3 vCPU-minutes."]}}